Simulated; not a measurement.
{"formula": "C16H26FeSe2Si2", "space_group": "P-1", "property": "spin–orbit splittings at the band edges", "method": {"name": "r²SCAN with spin–orbit coupling", "program": "dft", "known_error": "In our tests on 11 semiconductors with no atom heavier than tellurium, r²SCAN's split-off energies were typically 5% under the measured ones (in Carrier and Wei, arXiv:cond-mat/0403409), while its gaps are usually too narrow, and its spin splittings have had only one test against measurement (Sakano et al., arXiv:1205.3005)."}, "notes": ["The bands, and so the gap, were made self-consistent with spin–orbit coupling, with no atom moved.", "The crystal has an inversion, which with time reversal keeps every level twofold, so no band's spins are split.", "Coordinates of k are in the reciprocal axes of the conventional cell.", "The remaining notes are on the crystal's structure and ground state.", "In a crystal of molecules, the gap in r²SCAN+rVV10 was typically 35 to 45% narrower than by G₀W₀ in our tests."], "values": {"r²SCAN_gap_without_the_coupling_eV": 3.23, "r²SCAN_gap_with_the_coupling_eV": 3.2, "valence_top_at": "zone-boundary point k = (0.5, 0.5, 0)", "conduction_bottom_at": "zone-boundary point k = (0.5, 0.5, 0.5)", "valence_spin_splitting_meV": 0, "valence_spin_splitting_coefficient_α_eV_Å": 0, "conduction_spin_splitting_meV": 0, "conduction_spin_splitting_coefficient_α_eV_Å": 0}, "structure": {"cell": {"a": 6.004, "b": 8.817, "c": 10.008, "alpha": 65.61, "beta": 80.97, "gamma": 80.18}, "sites": [["Fe", "1a", 0, 0, 0], ["Si", "2i", 0.2117, 0.6564, 0.6844], ["C", "2i", 0.0598, 0.8362, 0.2079], ["C", "2i", 0.0745, 0.8834, 0.8589], ["C", "2i", 0.0986, 0.3421, 0.3183], ["C", "2i", 0.1389, 0.0496, 0.7898], ["C", "2i", 0.1643, 0.1047, 0.0976], ["C", "2i", 0.2466, 0.9315, 0.1383], ["C", "2i", 0.3161, 0.8377, 0.522], ["C", "2i", 0.3678, 0.4502, 0.6945], ["H", "2i", 0.0665, 0.7016, 0.2474], ["H", "2i", 0.1283, 0.3577, 0.4169], ["H", "2i", 0.1674, 0.4422, 0.2203], ["H", "2i", 0.1937, 0.2238, 0.3211], ["H", "2i", 0.2625, 0.2095, 0.044], ["H", "2i", 0.2305, 0.9548, 0.5283], ["H", "2i", 0.3096, 0.0804, 0.7474], ["H", "2i", 0.2786, 0.8358, 0.4194], ["H", "2i", 0.3023, 0.3486, 0.7925], ["H", "2i", 0.3449, 0.4274, 0.5982], ["H", "2i", 0.419, 0.8814, 0.1166], ["H", "2i", 0.4503, 0.5556, 0.3012], ["H", "2i", 0.4984, 0.8389, 0.5179], ["Se", "2i", 0.275, 0.6799, 0.8963]], "relaxed_in": "r²SCAN+rVV10", "starting_structure": "a measured one from the Crystallography Open Database"}, "ground_state": {"method": "r²SCAN+rVV10", "program": "dft", "energy_above_hull_meV_per_atom": 130, "magnetic_order": "none"}, "notes_on_the_results": {"notes": ["Without the coupling, neither edge is a threefold level that lies clear of the other bands, so no split-off energy is given.", "The remaining notes are on the crystal's structure and ground state.", "Its volume ends 6% smaller than in the measured structure from which it began. The calculation leaves out thermal and zero-point expansion."]}, "run_times": {"this_property": ["r²SCAN single point, 2 runs (47 atoms): 30 s (96 k-points) and 32 s (24 k-points) on 16 vCPUs (Intel Xeon).", "r²SCAN single point with band energies, 2 runs (47 atoms, 24 k-points): 10 s (bands at 67 k-points) and 17 s (bands at 92 k-points) on 16 vCPUs.", "r²SCAN+SOC single point with band energies (47 atoms, 24 k-points, with a search for the band edges over many further k-points): 21 s on 16 vCPUs (Intel Xeon).", "Together these used 29 vCPU-minutes."]}}